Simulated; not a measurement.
{"series": "The ions of VOClₙ, in the gas", "what_changes": "the number of Cl ligands, n", "about": "These values are gathered from the members' own records, and the series may have further members that aren't given here. A pair of members is compared in the methods that have both. The methods disagree on it if two put it in opposite orders, each by more than any stated margin, and it's otherwise too close to tell if one is within that margin. Signs are counted likewise. A percentage is null where the mean size is within the margin. Agreement between methods doesn't show that they're right.", "quantities": [{"quantity": "the vertical ionisation energy, in eV", "methods_and_checks": ["Single points in PySCF, in a triple-zeta basis with diffuse functions (quadruple zeta for CCSD(T)), on ωB97X-D3(BJ) structures, with a shared spin–orbit shift and, unless the value is vertical, zero-point energy. A member may never have been made. The check that follows covers only the members that are marked as within it. On 24 measured vertical ionisation energies of transition metals' compounds (d⁰ and d¹⁰ halides and oxides, metallocenes and two carbonyls), ωB97M-V is off by a mean of 0.22 eV (2.3%), which passes the limit of 5% that was set beforehand, as do its trends."], "members": [{"member": "VO", "note": "In the reference determinant of B2GP-PLYP-D3(BJ), VO⁺ at the neutral's structure is a mixture of spins (⟨S²⟩ is 2.20, against 2.00 for a pure triplet), which makes B2GP-PLYP-D3(BJ) less sure.", "ωB97M-V": 7.25, "PBE0-D3(BJ)": 7.5, "r²SCAN-D4": 7.61, "B2GP-PLYP-D3(BJ)": 7.26, "CCSD(T)": 7.27}, {"member": "VOCl", "note": "In the reference determinant of B2GP-PLYP-D3(BJ), VOCl⁺ at the neutral's structure is a mixture of spins (⟨S²⟩ is 1.19, against 0.75 for a pure doublet), which makes B2GP-PLYP-D3(BJ) less sure. In B2GP-PLYP-D3(BJ), VOCl⁺ at the neutral's structure slid away from the electronic state that it started in.", "ωB97M-V": 9.5, "PBE0-D3(BJ)": 9.43, "r²SCAN-D4": 9.01, "B2GP-PLYP-D3(BJ)": 9.77, "CCSD(T)": 9.2}, {"member": "VOCl2", "note": "ωB97M-V is 0.52 eV from CCSD(T) for this value, so the main value is unsure. CCSD(T) is unsure, since its triples move it by 0.98 eV for this value.", "ωB97M-V": 10.49, "PBE0-D3(BJ)": 10.3, "r²SCAN-D4": 9.85, "B2GP-PLYP-D3(BJ)": 9.39, "CCSD(T)": 9.97}, {"member": "VOCl3", "note": "In the reference determinant of B2GP-PLYP-D3(BJ), VOCl3⁺ at the neutral's structure is a mixture of spins (⟨S²⟩ is 1.00, against 0.75 for a pure doublet), which makes B2GP-PLYP-D3(BJ) less sure.", "ωB97M-V": 11.88, "PBE0-D3(BJ)": 11.6, "r²SCAN-D4": 11.45, "B2GP-PLYP-D3(BJ)": 11.81, "CCSD(T)": 11.83}], "agreement": {"margin": 0.05, "all methods": {"on_each_member's_sign": {"agree": 4, "disagree": 0}, "on_each_pair's_order": {"agree": 5, "disagree": 1}}, "PBE0-D3(BJ) against ωB97M-V": {"on_each_member's_sign": {"agree": 4, "disagree": 0}, "on_each_pair's_order": {"agree": 6, "disagree": 0}, "mean_difference": -0.0725, "mean_absolute_difference_as_percent_of_the_mean_size": 2.0, "mean_absolute_difference_in_changes_between_members_as_percent_of_their_mean_size": 11.5}, "r²SCAN-D4 against ωB97M-V": {"on_each_member's_sign": {"agree": 4, "disagree": 0}, "on_each_pair's_order": {"agree": 6, "disagree": 0}, "mean_difference": -0.3, "mean_absolute_difference_as_percent_of_the_mean_size": 4.9, "mean_absolute_difference_in_changes_between_members_as_percent_of_their_mean_size": 20.6}, "B2GP-PLYP-D3(BJ) against ωB97M-V": {"on_each_member's_sign": {"agree": 4, "disagree": 0}, "on_each_pair's_order": {"agree": 5, "disagree": 1}, "mean_difference": -0.223, "mean_absolute_difference_as_percent_of_the_mean_size": 3.7, "mean_absolute_difference_in_changes_between_members_as_percent_of_their_mean_size": 28.2}, "CCSD(T) against ωB97M-V": {"on_each_member's_sign": {"agree": 4, "disagree": 0}, "on_each_pair's_order": {"agree": 6, "disagree": 0}, "mean_difference": -0.213, "mean_absolute_difference_as_percent_of_the_mean_size": 2.3, "mean_absolute_difference_in_changes_between_members_as_percent_of_their_mean_size": 12.6}}}, {"quantity": "the adiabatic ionisation energy, in eV", "methods_and_checks": ["Single points in PySCF, in a triple-zeta basis with diffuse functions (quadruple zeta for CCSD(T)), on ωB97X-D3(BJ) structures, with a shared spin–orbit shift and, unless the value is vertical, zero-point energy. A member may never have been made. Each ion has the lowest form that any start reached. Other isomers weren't searched for, and may lie lower. The check that follows covers only the members that are marked as within it. On 23 measured adiabatic ionisation energies of transition metals' compounds (small oxides, carbonyls, Cp compounds and three monofluorides), ωB97M-V is off by a mean of 0.22 eV (2.9%), which passes the limit of 5% that was set beforehand, as do its trends."], "members": [{"member": "VO", "note": "It's within the check.", "ωB97M-V": 7.2, "PBE0-D3(BJ)": 7.46, "r²SCAN-D4": 7.6, "B2GP-PLYP-D3(BJ)": 7.22, "CCSD(T)": 7.28}, {"member": "VOCl", "note": "In r²SCAN-D4, VOCl⁺ slid away from the electronic state that it started in.", "ωB97M-V": 8.91, "PBE0-D3(BJ)": 8.84, "r²SCAN-D4": 8.43, "B2GP-PLYP-D3(BJ)": 8.55, "CCSD(T)": 8.66}, {"member": "VOCl2", "note": "ωB97M-V is 0.45 eV from CCSD(T) for this value, so the main value is unsure. CCSD(T) is unsure, since its triples move it by 0.82 eV for this value.", "ωB97M-V": 10.12, "PBE0-D3(BJ)": 9.94, "r²SCAN-D4": 9.56, "B2GP-PLYP-D3(BJ)": 9.22, "CCSD(T)": 9.67}, {"member": "VOCl3", "ωB97M-V": 11.55, "PBE0-D3(BJ)": 11.42, "r²SCAN-D4": 11.4, "B2GP-PLYP-D3(BJ)": 11.5, "CCSD(T)": 11.61}], "agreement": {"margin": 0.05, "all methods": {"on_each_member's_sign": {"agree": 4, "disagree": 0}, "on_each_pair's_order": {"agree": 6, "disagree": 0}}, "PBE0-D3(BJ) against ωB97M-V": {"on_each_member's_sign": {"agree": 4, "disagree": 0}, "on_each_pair's_order": {"agree": 6, "disagree": 0}, "mean_difference": -0.03, "mean_absolute_difference_as_percent_of_the_mean_size": 1.7, "mean_absolute_difference_in_changes_between_members_as_percent_of_their_mean_size": 9.7}, "r²SCAN-D4 against ωB97M-V": {"on_each_member's_sign": {"agree": 4, "disagree": 0}, "on_each_pair's_order": {"agree": 6, "disagree": 0}, "mean_difference": -0.198, "mean_absolute_difference_as_percent_of_the_mean_size": 4.2, "mean_absolute_difference_in_changes_between_members_as_percent_of_their_mean_size": 22.5}, "B2GP-PLYP-D3(BJ) against ωB97M-V": {"on_each_member's_sign": {"agree": 4, "disagree": 0}, "on_each_pair's_order": {"agree": 6, "disagree": 0}, "mean_difference": -0.322, "mean_absolute_difference_as_percent_of_the_mean_size": 3.5, "mean_absolute_difference_in_changes_between_members_as_percent_of_their_mean_size": 21.5}, "CCSD(T) against ωB97M-V": {"on_each_member's_sign": {"agree": 4, "disagree": 0}, "on_each_pair's_order": {"agree": 6, "disagree": 0}, "mean_difference": -0.14, "mean_absolute_difference_as_percent_of_the_mean_size": 2.2, "mean_absolute_difference_in_changes_between_members_as_percent_of_their_mean_size": 13.3}}}, {"quantity": "the adiabatic electron affinity, in eV", "methods_and_checks": ["Single points in PySCF, in a triple-zeta basis with diffuse functions (quadruple zeta for CCSD(T)), on ωB97X-D3(BJ) structures, with a shared spin–orbit shift and, unless the value is vertical, zero-point energy. A member may never have been made. Each ion has the lowest form that any start reached. Other isomers weren't searched for, and may lie lower. The check that follows covers only the members that are marked as within it. On 36 measured adiabatic electron affinities of transition metals' compounds (mostly oxides and carbonyls, with only two halides), ωB97M-V is off by a mean of 0.20 eV (9.8%), which passes the limit of 12% that was set beforehand, as do its trends."], "members": [{"member": "VO", "note": "It's within the check. In the reference determinant of CCSD(T), VO⁻ is a mixture of spins (⟨S²⟩ is 2.18, against 2.00 for a pure triplet), which makes CCSD(T) and B2GP-PLYP-D3(BJ) less sure.", "ωB97M-V": 1.14, "PBE0-D3(BJ)": 0.93, "r²SCAN-D4": 0.85, "B2GP-PLYP-D3(BJ)": 0.96, "CCSD(T)": 1.2}, {"member": "VOCl", "ωB97M-V": 1.7, "PBE0-D3(BJ)": 1.82, "r²SCAN-D4": 1.96, "B2GP-PLYP-D3(BJ)": 1.65, "CCSD(T)": 1.75}, {"member": "VOCl2", "ωB97M-V": 2.99, "PBE0-D3(BJ)": 2.87, "r²SCAN-D4": 2.57, "B2GP-PLYP-D3(BJ)": 2.57, "CCSD(T)": 2.71}, {"member": "VOCl3", "note": "ωB97M-V is 0.47 eV from CCSD(T) for this value, so the main value is unsure. CCSD(T) is unsure, since its triples move it by 0.78 eV for this value.", "ωB97M-V": 3.8, "PBE0-D3(BJ)": 3.53, "r²SCAN-D4": 3.1, "B2GP-PLYP-D3(BJ)": 2.92, "CCSD(T)": 3.33}], "agreement": {"margin": 0.05, "all methods": {"on_each_member's_sign": {"agree": 4, "disagree": 0}, "on_each_pair's_order": {"agree": 6, "disagree": 0}}, "PBE0-D3(BJ) against ωB97M-V": {"on_each_member's_sign": {"agree": 4, "disagree": 0}, "on_each_pair's_order": {"agree": 6, "disagree": 0}, "mean_difference": -0.12, "mean_absolute_difference_as_percent_of_the_mean_size": 7.5, "mean_absolute_difference_in_changes_between_members_as_percent_of_their_mean_size": 13.6}, "r²SCAN-D4 against ωB97M-V": {"on_each_member's_sign": {"agree": 4, "disagree": 0}, "on_each_pair's_order": {"agree": 6, "disagree": 0}, "mean_difference": -0.287, "mean_absolute_difference_as_percent_of_the_mean_size": 17.3, "mean_absolute_difference_in_changes_between_members_as_percent_of_their_mean_size": 32.5}, "B2GP-PLYP-D3(BJ) against ωB97M-V": {"on_each_member's_sign": {"agree": 4, "disagree": 0}, "on_each_pair's_order": {"agree": 6, "disagree": 0}, "mean_difference": -0.383, "mean_absolute_difference_as_percent_of_the_mean_size": 15.9, "mean_absolute_difference_in_changes_between_members_as_percent_of_their_mean_size": 29.4}, "CCSD(T) against ωB97M-V": {"on_each_member's_sign": {"agree": 4, "disagree": 0}, "on_each_pair's_order": {"agree": 6, "disagree": 0}, "mean_difference": -0.16, "mean_absolute_difference_as_percent_of_the_mean_size": 8.9, "mean_absolute_difference_in_changes_between_members_as_percent_of_their_mean_size": 20.7}}}, {"quantity": "the peak of the total cross section for ionisation by electrons, in Å²", "methods_and_checks": ["The binary-encounter-Bethe (BEB) model, on PySCF's Hartree–Fock orbitals with its threshold moved to DFT's ionisation energy, or on G₀W₀'s levels from ωB97X-D3(BJ). Both have core potentials beyond Ne. On 1 measured peak cross section of a transition metal's compound, BEB on Hartree–Fock's levels is off by 0.30 Å² (2.0%), but that is too few to judge."], "members": [{"member": "VO", "BEB on Hartree–Fock's levels": 5.26, "BEB on G₀W₀'s levels": 6.26}, {"member": "VOCl", "BEB on Hartree–Fock's levels": 8.04, "BEB on G₀W₀'s levels": 8.95}, {"member": "VOCl2", "note": "Hartree–Fock settled in another electronic state than DFT's, so the sum on its levels is rougher than usual.", "BEB on Hartree–Fock's levels": 10.1, "BEB on G₀W₀'s levels": 11.3}, {"member": "VOCl3", "BEB on Hartree–Fock's levels": 12.4, "BEB on G₀W₀'s levels": 14.3}], "agreement": {"BEB on G₀W₀'s levels against BEB on Hartree–Fock's levels": {"on_each_member's_sign": {"agree": 4, "disagree": 0}, "on_each_pair's_order": {"agree": 6, "disagree": 0}, "mean_difference": 1.25, "mean_absolute_difference_as_percent_of_the_mean_size": 14.0, "mean_absolute_difference_in_changes_between_members_as_percent_of_their_mean_size": 13.5}}}, {"quantity": "the mean static electronic polarisability, in Å³", "methods_and_checks": ["ωB97M-V without its VV10 term, in PySCF, with all electrons in x2c-TZVPPall and diffuse functions. The polarisability is the electronic part alone, from the dipole in small static fields. The check that follows covers only the members that are marked as within it. On 16 measured polarisabilities (of hydrides, halides, three metallocenes and OsO4), ωB97M-V is off by a mean of 0.31 Å³ (3.6%), which passes the limit of 6% that was set beforehand, as do its trends."], "members": [{"member": "VO", "ωB97M-V": 13.0}, {"member": "VOCl", "ωB97M-V": 6.85}, {"member": "VOCl2", "ωB97M-V": 9.38}, {"member": "VOCl3", "ωB97M-V": 12.1}]}]}